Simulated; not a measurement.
{"formula": "CuScS2", "space_group": "P3m1", "property": "point defect", "of": {"defect": "interstitial Sc"}, "method": {"name": "HSE06 supercell at one k-point, with the atoms held where r²SCAN left them after a search in PBEsol, and corrected for its size", "program": "VASP 6.6.1, with our DFT code for the band gap and the permittivities, and pydefect 0.10.1 for the correction", "known_error": "This sort of defect wasn't checked systematically, but donors' levels deeper than 0.1 eV were 0.3 eV from measured ones on average, and anion vacancies' 0.5 eV."}, "notes": ["Charges from +3 to +1 were calculated, in a supercell of 48 atoms whose images lie 9.6 Å apart. There, at one mean-value k-point, away from Γ, VASP relaxed ten defect structures with PBEsol, and then, with r²SCAN, the best at each charge that the defect held. A relaxation stops, often at its first step in the second functional, once it is predicted to gain under 4 meV more in the first or 8 meV in the second, and that gain is counted. One that runs out of steps may have up to 50 meV left. The size correction (after Kumagai and Oba) uses a static permittivity of 12 to 21 by axis.", "Where Sc has a partly filled d or f shell, its levels are less sure, since its structures and spins are r²SCAN's, and a hybrid too can misplace such a shell.", "Each charge's spin was chosen in PBEsol, at a k-point that splits degenerate levels, so a higher one may be the true one. Only its likeliest places were calculated, so a lower one may have been missed. Only the nearest neighbours are listed, so longer bonds may be left out.", "The remaining notes are on the crystal's structure and ground state.", "r²SCAN puts Cu's and Ag's filled d levels too high, so such a compound's gap is typically 0.6 to 1.1 eV too narrow, and can close."], "caution": "Some of these results are doubtful; see the notes after them.", "values": {"host_band_gap_eV": 1.89, "stable_charges": [3, 2, 1, 0], "further_charges_may_be_stable": true, "transition_levels": [{"charges": "+3/+2", "above_valence_band_eV": 0.99, "below_conduction_band_eV": 0.9}, {"charges": "+2/+1", "above_valence_band_eV": 1.74, "below_conduction_band_eV": 0.15}, {"charges": "+1/0", "above_valence_band_eV": null, "below_conduction_band_eV": null}]}, "structure": {"cell": {"a": 3.735, "c": 5.997}, "sites": [["Cu", "1a", 0, 0, 0], ["Sc", "1b", "1/3", "2/3", 0.3989], ["S", "1a", 0, 0, 0.6232], ["S", "1c", "2/3", "1/3", 0.1401]], "relaxed_in": "r²SCAN", "starting_structure": "a measured one from the Crystallography Open Database"}, "ground_state": {"method": "r²SCAN", "program": "our DFT code", "energy_above_hull_meV_per_atom": 0, "magnetic_order": "none"}, "notes_on_the_results": {"notes": ["VASP then ran HSE06 on three of the defect's structures and on the perfect cell, with the atoms held. Those are the states that were stable in r²SCAN or might become so, and the hybrid hasn't tested any other charge. The valence-band top is the perfect cell's highest level, moved by r²SCAN's step from its k-point to the true top, and the gap of 1.9 eV is HSE06's by our DFT code.", "As the Fermi level rises through the gap, the defect's charge goes from +3 to +2, then +1, then 0. (+3/+2) lies 0.99 eV above the valence-band top and 0.90 eV below the conduction-band bottom. (+2/+1) lies 1.74 eV above the valence-band top and 0.15 eV below the conduction-band bottom. (+1/0) isn't settled: at a charge of 0, its electron might trap itself in so polar a crystal, and no distortion that would trap it was calculated. It isn't known whether the defect can turn negative.", "Counting from the valence-band top, the study from r²SCAN's energies, in the same gap, has (+3/+2) at 1.02 eV; (+2/+1) at 1.68 eV; (+1/0) not settled.", "At a charge of +3, it has 6 S at 2.47 to 2.76 Å and 3 Cu at 2.64 to 2.93 Å, and one Cu atom has moved 1.5 Å off its site. At a charge of +2, with one unpaired electron and 69% of the atoms' spin on two Sc, it has 6 S at 2.52 to 2.74 Å, 3 Cu at 2.66 to 2.97 Å and 1 Sc at 3.04 Å, and one Cu atom has moved 1.5 Å off its site. At a charge of +1, it has 6 S at 2.59 to 2.65 Å, 3 Cu at 2.63 Å and 1 Sc at 2.97 Å."]}, "run_times": {"this_property": ["Our DFT code, r²SCAN single point (4 atoms, 144 k-points): 5 s on 4 vCPUs (AMD EPYC).", "Our DFT code, HSE06 single point with band energies (4 atoms, 243 k-points, bands at 2 k-points): 26 s on 16 vCPUs (AMD EPYC).", "Our DFT code, r²SCAN single point with band energies (4 atoms, 288 k-points, bands at 4 k-points): 6 s on 4 vCPUs (AMD EPYC).", "Our DFT code, r²SCAN DFPT Γ-point phonons, permittivity and Born charges with their ground state (4 atoms, 243 k-points, further k-points of its own for the field's response): 38 s on 4 vCPUs (AMD EPYC).", "pydefect, finite-size charge corrections, 16 runs: 2 to 3 s each on 4 vCPUs, summing to 36 s.", "Its runs, timed or not, include those on the perfect crystal, and the semilocal search for the defect's structures."]}}